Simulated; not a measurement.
{"formula": "Zr3Co2", "space_group": "C2/m", "property": "magnetic moments under pressure", "method": {"name": "r²SCAN, from cells of slightly less and more volume with the shape and atoms relaxed, at 0 K", "program": "dft", "known_error": "In our tests of r²SCAN on three strongly magnetic metals, the net moment's fall with pressure was within 12% of the measured one in two of them, but three times too small in YFe₂, and in 29 crystals whose d ln m/d ln V was 1 or more, another meta-GGA found no magnetic order in half, and typically differed by a factor of two in the rest."}, "notes": ["The remaining notes are on the crystal's structure and ground state.", "r²SCAN puts the magnetic metals Cr, Fe and Co too low in energy beside many of their compounds, so one that has been made can seem unstable, most of all where that element is among its competing phases.", "r²SCAN can give a metal moments that are too large, or that the real one lacks, and can choose the wrong order."], "caution": "The crystal's structure or ground state is in some doubt; see the notes after the results.", "values": {"log_moment_slope_with_log_volume": 3.28, "hydrostatic_bulk_modulus_GPa": 114}, "structure": {"cell": {"a": 12.945, "b": 3.217, "c": 9.011, "beta": 106.92}, "sites": [["Zr", "4i", 0.0953, 0, 0.1689], ["Zr", "4i", 0.3526, 0, 0.1209], ["Zr", "4i", 0.3662, 0, 0.4973], ["Co", "4i", 0.029, 0, 0.6573], ["Co", "4i", 0.247, 0, 0.7329]], "relaxed_in": "r²SCAN", "starting_structure": "a calculated one, made by putting other elements into a structure from the Materials Project or the Crystallography Open Database and relaxing it with the learned potential PET-OMat"}, "ground_state": {"method": "r²SCAN", "program": "dft", "energy_above_hull_meV_per_atom": 63, "magnetic_order": "ferrimagnetic", "kind_of_order_is_decided_in_this_method": false}, "notes_on_the_results": {"notes": ["With 2% less and more volume (steps of 0.02 in ln V), and the shape and atoms relaxed, in the same magnetic order, the pressure changes by +2.36 and −2.18 GPa, which is a bulk modulus of 114 GPa. Each 1% of volume changes a by 0.33%, b by 0.33% and c by 0.37%, and the angles too.", "The integral of the spin density's size, which is 0.52 μB per atom, changes by −6.82% when squeezed and by +6.32% when stretched, so d ln m/d ln V is 3.28. The net moment changes by −0.015 and +0.006 μB per formula unit.", "The remaining notes are on the crystal's structure and ground state.", "The magnetic order is undecided, since the lowest states are too close to rank with confidence."]}, "run_times": {"this_property": ["r²SCAN relaxation in a fixed cell, 9 runs (10 atoms, 540 k-points, spin-polarised): from 34 s (2 steps) to 1.7 min (5 steps) on 16 vCPUs (AMD EPYC), summing to 10 min."]}}